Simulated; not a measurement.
{"formula": "Ti3NiRu2", "space_group": "P4/mmm", "property": "electric field gradients and quadrupole couplings", "method": {"name": "r²SCAN", "program": "dft", "known_error": "In our tests on 74 crystals, none a known magnet or with a U, 83 quadrupole couplings lay typically 10% from the measured ones, but small ones can be far off, and in four salts with nearly degenerate d orbitals Fe's Mössbauer splittings were mostly 1.6 to 3 times too large."}, "notes": ["The gradients are those of the magnetic state, whose order, uneven filling of the orbitals or slight distortion can give a site a gradient or an asymmetry that the structure's symmetry forbids. An NQR line leaves out the hyperfine field of that order, which would split it.", "The remaining notes are on the crystal's structure and ground state.", "r²SCAN can give a metal moments that are too large, or that the real one lacks, and can choose the wrong order."], "caution": "Some of these results are doubtful; see the notes after them.", "structure": {"cell": {"a": 3.067, "c": 8.996}, "sites": [["Ti", "1a", 0, 0, 0], ["Ti", "2g", 0, 0, 0.3383], ["Ni", "1d", 0.5, 0.5, 0.5], ["Ru", "2h", 0.5, 0.5, 0.1711]], "relaxed_in": "r²SCAN", "starting_structure": "a calculated one from the Alexandria database"}, "values": {"sites": null}, "ground_state": {"method": "r²SCAN", "program": "dft", "energy_above_hull_meV_per_atom": 28, "magnetic_order": "antiferromagnetic"}, "notes_on_the_results": {"notes": ["The gradients are for atoms at rest. Vzz is the tensor's principal value of largest size, in 10²¹ V/m², and η its asymmetry. C_Q is the size of eQVzz/h, for ⁴⁹Ti, which has spin 7/2 and Q = +247 mb (Stone, IAEA, INDC(NDS)-0833, 2021). A site's number counts its element's sites in the structure's order. None is given as a value, since a gradient at Ti didn't settle.", "The gradient at Ti1 didn't settle, since its Vzz of about +0.01 changes by 0.06 on a coarser mesh of k-points.", "At Ti2, Vzz = +0.50 along c (towards a neighbouring Ti) and η = 0, so ⁴⁹Ti has C_Q = 2.96 MHz and its highest NQR line at 0.635 MHz. A coarser mesh of k-points changes it by 11%.", "Vzz at other sites: Ni +1.64, Ru +0.21.", "At another element's site that isn't called unsure, a coarser mesh of k-points may change the gradient by up to a quarter, or by 0.04 × 10²¹ V/m² where it is small."]}, "run_times": {"this_property": ["r²SCAN single point with electric field gradients, 4 runs (12 atoms, spin-polarised): from 24 s (512 k-points) to 37 s (1,125 k-points) on 16 vCPUs (AMD EPYC), summing to 1.9 min."]}}